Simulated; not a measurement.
{"title": "The residual resistivity of CuAl2 (θ phase) with Al on sites of Cu, 6.2 for each 100 of all its sites, which is 19% of its Cu sites", "composition, at.%": {"Cu": 27.1, "Al": 72.9}, "the perfect crystal": "CuAl2 (θ phase), I4/mcm (140)", "series": ["The residual resistivity of CuAl2 (θ phase) with Al on sites of Cu", "The residual resistivity of CuAl2 (θ phase) with defects, about 6 for each 100 of all the crystal's sites", "The residual resistivity of aluminides with Al on sites of the other element, about 6 for each 100 of all the crystal's sites"], "method": "The Kubo–Greenwood formula, summed by our own script on the levels and velocities of plane-wave PAW DFT in VASP 6.6.1, in r²SCAN, PBEsol and LDA, all on structures that PBEsol relaxed at 400 eV on 2×2×2 k-points. Each method has one self-consistent run on each cell, on 8 other inequivalent k-points, at 400 eV, with a Gaussian smearing of 0.1 eV and the PBE PAW datasets Al and Cu. The runs have no spin, and no moments were tried. A periodic cell conducts perfectly by itself, so each one's conductivity, as a mean over directions, was summed with an added scattering rate η of 0.1 to 0.5 eV (a Lorentzian's half width), and fitted to 1/(ρ + aη) + cη. The result is the cells' mean ρ, and the extrapolation is our own. The atoms are at rest, so it leaves out phonons, as well as grain boundaries, surfaces, spin–orbit coupling and localisation beyond the cell.", "structures found by": "Three supercells of different shapes each had 70 Cu and 140 Al sites. In each, 13 random Cu atoms were replaced by Al. Each cell was shaken and relaxed on the learned potential PET-MAD, and PBEsol then relaxed its atoms and its cell. The disorder is frozen in, and wasn't annealed. We didn't calculate whether the crystal would hold so much, or would hold it in this form, so a real film may instead have other defects, clusters or a second phase.", "our tests": "We compared about 680 of our results with about 3 defects for each 100 sites, in PBEsol, with the dilute limit by another method and program, which they needn't match exactly. In hosts with ample carriers, about 530 defects with no spin gave a median of 0.99 times that limit, with four fifths between 0.78 and 1.22 times, and all between 0.3 and 2.5. Another 70 weak scatterers, whose limit is under 5 µΩ·cm, gave 0.8 to 2.3 times, and 34 that were run with spin 0.2 to 1.9. In semimetals and other hosts with few carriers, 46 gave 0.1 to 3.3 times. That leaves out the cases that we call unresolved and ten whose guests lay in another place, and no larger amount was compared. The functionals share these errors, so their spread is no bound on them.", "lab check": "This method narrowly passed its lab check on crystals. r²SCAN (or PBEsol, for three with moments) was off by a factor of 1.32 on average, where our limit for passing is 1.35, against the measured residual resistivities of 21 crystals with 2 to 26% of vacancies or solutes. It gave 0.6 to 1.3 times the measured value, but 3.5 times for one nitride whose perfect crystal is unstable. It put in the right order all ten pairs that differ only in amount, and whose measured values differ by over 20%. None had interstitials or exchanged atoms, and none was of NiAl, TiN, Ru, Mo, Rh or Ir.", "doubts": ["The perfect crystal should give zero, but gives 0.77 µΩ·cm in r²SCAN, 0.72 µΩ·cm in PBEsol and 0.66 µΩ·cm in LDA, as the fit can take low transitions between a crystal's own bands for scattering. This value may be too high by about as much.", "Some of these results are doubtful; see the notes after them."], "the methods' range, as % of their mean": 17, "each element's rough share of the states at the Fermi level within the atoms' spheres, in r²SCAN, %": {"Cu": 47, "Al": 53}, "the first cell": {"vectors, Å": [[-12.143, -6.074, 4.92], [-6.041, 12.122, -4.876], [-3.001, -9.074, -12.169]], "atoms, Å": [["Al", -6.0, 0.08, -10.95], ["Al", -17.14, -1.99, -9.69], ["Al", -16.0, -7.09, -7.29], ["Al", -15.95, -5.05, -9.61], ["Al", -17.14, -3.87, -7.27], ["Al", -14.28, 1.0, -12.2], ["Al", -13.11, -3.85, -9.73], ["Al", -13.15, -2.12, -12.22], ["Al", -14.27, -0.98, -9.65], ["Al", -12.15, 0.0, -10.92], ["Al", -5.12, -8.18, -9.57], ["Al", -10.04, -0.96, -12.17], ["Al", -10.0, 0.93, -14.5], ["Al", -11.2, 2.14, -12.24], ["Al", -15.09, -9.06, -3.56], ["Al", -14.27, -5.04, -7.16], ["Al", -12.96, -10.08, -4.85], ["Al", -13.09, -8.22, -7.19], ["Al", -14.11, -6.93, -4.86], ["Al", -12.13, -6.05, -8.44], ["Al", -11.08, -2.13, -9.66], ["Al", -9.95, -7.04, -7.21], ["Al", -9.94, -5.01, -9.72], ["Al", -11.11, -3.88, -7.2], ["Al", -8.15, 0.89, -12.3], ["Al", -7.06, -3.93, -9.68], ["Al", -6.92, -2.1, -12.18], ["Al", -8.14, -1.01, -9.7], ["Al", -8.12, -5.06, -7.27], ["Al", -13.13, 2.15, -9.64], ["Al", -7.06, -8.08, -7.26], ["Al", -8.21, -7.05, -4.86], ["Al", -5.12, -2.1, -9.72], ["Al", -4.01, -6.9, -7.3], ["Al", -3.9, -5.13, -9.71], ["Al", -5.16, -3.99, -7.25], ["Al", -11.15, -8.09, -4.81], ["Al", -16.08, -0.94, -7.22], ["Al", -16.09, 0.99, -9.68], ["Al", -17.19, 2.07, -7.23], ["Al", -14.18, 0.98, -7.26], ["Al", -13.05, -3.97, -4.8], ["Al", -13.08, -2.04, -7.26], ["Al", -14.17, -0.95, -4.83], ["Al", -11.18, 3.96, -9.74], ["Al", -10.05, -0.95, -7.27], ["Al", -9.98, 0.91, -9.59], ["Al", -11.16, 2.06, -7.28], ["Al", -9.01, 3.04, -10.95], ["Al", -1.98, -5.15, -7.23], ["Al", -6.9, 2.17, -9.56], ["Al", -19.02, -1.98, -7.26], ["Al", -8.04, 5.2, -9.67], ["Al", -11.14, -2.04, -4.85], ["Al", -10.06, -7.03, -2.38], ["Al", -10.04, -5.06, -4.83], ["Al", -11.14, -3.99, -2.39], ["Al", -8.12, 0.96, -7.28], ["Al", -7.05, -3.87, -4.89], ["Al", -7.01, -2.03, -7.28], ["Al", -8.13, -0.94, -4.86], ["Al", -17.16, -2.01, -4.79], ["Al", -4.0, -0.84, -7.24], ["Al", -16.01, -5.04, -4.73], ["Al", -5.06, 2.08, -7.27], ["Al", -6.07, -6.02, -3.63], ["Al", -5.06, -2.04, -4.88], ["Al", -9.96, 5.05, -7.25], ["Al", -3.91, -5.02, -4.91], ["Al", -5.06, -3.88, -2.39], ["Al", -14.15, -5.09, -2.38], ["Al", -19.11, 2.09, -4.8], ["Al", -12.96, -8.06, -2.31], ["Al", -2.03, -0.93, -4.86], ["Al", -6.06, 6.01, -6.1], ["Al", -17.19, 4.01, -4.81], ["Al", -16.0, -1.0, -2.4], ["Al", -16.08, 0.98, -4.8], ["Al", -17.16, 2.13, -2.43], ["Al", -8.24, -5.06, -2.36], ["Al", -13.08, 2.05, -4.84], ["Al", -13.12, 3.92, -7.23], ["Al", -14.19, 5.09, -4.85], ["Al", -14.17, 0.97, -2.43], ["Al", -13.09, -4.02, 0.06], ["Al", -13.08, -2.09, -2.41], ["Al", -14.17, -1.04, 0.04], ["Al", -11.18, 3.98, -4.88], ["Al", -10.07, -0.98, -2.42], ["Al", -10.08, 0.95, -4.86], ["Al", -11.19, 2.03, -2.43], ["Al", -8.19, 7.09, -7.36], ["Al", -7.06, 2.04, -4.87], ["Al", -7.06, 3.89, -7.31], ["Al", -8.22, 5.02, -4.81], ["Al", -11.16, -2.11, 0.01], ["Al", -16.08, 5.1, -2.4], ["Al", -10.06, -5.09, 0.04], ["Al", -11.15, -4.0, 2.45], ["Al", -8.15, 0.94, -2.45], ["Al", -7.05, -4.01, 0.0], ["Al", -7.05, -2.06, -2.44], ["Al", -8.13, -0.99, 0.0], ["Al", -5.05, 3.86, -4.81], ["Al", -4.0, -0.96, -2.46], ["Al", -3.99, 0.95, -4.87], ["Al", -5.09, 2.04, -2.45], ["Al", -9.15, 9.12, -3.65], ["Al", -2.05, 0.94, -2.46], ["Al", -7.0, 8.14, -4.86], ["Al", -0.95, -2.06, -2.47], ["Al", -2.11, -0.9, -0.15], ["Al", -18.07, -6.02, -10.91], ["Al", -14.18, 7.03, -2.45], ["Al", -12.99, 1.95, -0.04], ["Al", -13.08, 3.98, -2.44], ["Al", -17.17, -3.88, -12.21], ["Al", -5.22, -2.03, -0.07], ["Al", -10.1, 5.04, -2.44], ["Al", -10.1, 6.94, -4.93], ["Al", -11.28, 8.08, -2.41], ["Al", -14.29, -5.06, -12.22], ["Al", -13.07, -10.08, -9.71], ["Al", -10.11, 0.82, -0.07], ["Al", -14.29, -7.15, -9.72], ["Al", -12.13, -6.1, -10.97], ["Al", -8.21, 6.94, -2.45], ["Al", -6.99, 1.99, -0.07], ["Al", -7.09, 3.86, -2.48], ["Al", -11.2, -3.94, -12.18], ["Al", -9.03, -3.07, -13.44], ["Al", -17.24, 3.92, -0.09], ["Al", -3.87, 5.02, -2.5], ["Al", -16.04, 0.89, 0.04], ["Al", -8.09, -0.92, -14.67], ["Al", -11.1, -8.26, -9.7], ["Al", -16.1, -0.98, -12.16], ["Al", -10.06, -11.14, -9.72], ["Al", -11.13, -10.06, -7.27], ["Al", -8.16, -5.17, -12.16], ["Al", -7.09, -9.96, -9.67], ["Al", -4.07, 0.87, -0.06], ["Al", -8.22, -7.05, -9.68], ["Al", -6.02, -6.09, -10.94], ["Al", -17.14, -8.22, -9.65], ["Al", -3.87, -6.93, -12.33], ["Al", -13.1, -2.11, 2.47], ["Al", -5.0, -3.95, -12.2], ["Al", -9.02, 3.06, -15.83], ["Al", -14.11, -11.14, -7.25], ["Al", -19.01, -3.89, -9.55], ["Al", -19.04, -1.99, -12.18], ["Al", -20.13, -0.88, -9.64], ["Cu", -18.11, -6.06, -8.47], ["Cu", -15.16, -3.02, -10.94], ["Cu", -15.11, -3.0, -8.45], ["Cu", -12.15, 0.0, -13.37], ["Cu", -15.13, -9.1, -5.97], ["Cu", -12.08, -6.03, -6.06], ["Cu", -9.06, -3.02, -11.0], ["Cu", -9.06, -3.01, -8.48], ["Cu", -9.1, -9.11, -6.03], ["Cu", -15.17, 3.04, -8.46], ["Cu", -6.07, -6.03, -8.52], ["Cu", -6.07, -6.04, -6.03], ["Cu", -18.11, 0.04, -8.45], ["Cu", -18.12, 0.03, -5.99], ["Cu", -15.12, -2.98, -6.0], ["Cu", -15.12, -3.02, -3.58], ["Cu", -12.13, 0.01, -8.51], ["Cu", -12.12, 0.0, -6.07], ["Cu", -9.1, 3.04, -8.54], ["Cu", -12.09, -6.03, -3.61], ["Cu", -12.1, -6.03, -1.16], ["Cu", -9.08, -2.99, -6.05], ["Cu", -9.09, -3.01, -3.62], ["Cu", -6.03, 0.01, -8.53], ["Cu", -6.06, 0.01, -6.08], ["Cu", -12.14, 6.06, -6.12], ["Cu", -2.99, -2.98, -6.1], ["Cu", -3.01, -2.98, -3.66], ["Cu", -6.0, 6.09, -8.47], ["Cu", -15.15, 3.03, -6.03], ["Cu", -15.12, 3.04, -3.61], ["Cu", -15.15, -3.06, -1.16], ["Cu", -3.0, 2.97, -3.64], ["Cu", -12.12, -0.02, -3.65], ["Cu", -12.15, -0.07, -1.23], ["Cu", -9.12, 2.99, -6.07], ["Cu", -9.14, 2.98, -3.64], ["Cu", -12.11, -6.06, 1.26], ["Cu", -12.1, -6.07, 3.7], ["Cu", -9.1, -3.01, -1.18], ["Cu", -9.1, -3.04, 1.24], ["Cu", -6.07, 0.0, -3.67], ["Cu", -6.1, -0.01, -1.26], ["Cu", -9.07, 9.1, -6.06], ["Cu", -15.11, 3.02, -1.16], ["Cu", -12.14, 6.04, -3.68], ["Cu", -12.15, 6.04, -1.24], ["Cu", -12.13, -0.09, 1.23], ["Cu", -15.1, -9.15, -8.47], ["Cu", -9.13, 2.99, -1.19], ["Cu", -6.05, 6.01, -3.68], ["Cu", -12.09, -12.1, -8.5], ["Cu", -12.07, -12.11, -6.05], ["Cu", -9.09, -9.09, -10.96], ["Cu", -9.1, -9.08, -8.48], ["Cu", -3.04, 2.99, -1.19], ["Cu", -9.02, 3.08, -13.38]]}, "notes_on_the_results": {"doubts": ["In r²SCAN, PBEsol and LDA a higher range of η moves the value by over 20%."]}, "run_times": ["relaxations with the learned potential PET-MAD, and not DFT, 4 runs (210 atoms): 35 to 43 s each on 4 vCPUs (AMD EPYC).", "PBEsol relaxation, in VASP, 4 runs (210 atoms): 405 to 2,633 s each on 32 vCPUs (AMD EPYC, Intel Xeon).", "r²SCAN single point with optical matrix elements, in VASP, 6 runs (210 atoms): 1,344 to 3,628 s each on 32 vCPUs (AMD EPYC, Intel Xeon).", "PBEsol single point with optical matrix elements, in VASP, 6 runs (210 atoms): 1,073 to 1,982 s each on 32 vCPUs (AMD EPYC, Intel Xeon).", "LDA single point with optical matrix elements, in VASP, 6 runs (210 atoms): 1,066 to 1,865 s each on 32 vCPUs (AMD EPYC)."]}